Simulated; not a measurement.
{"formula": "BaBiBO4", "space_group": "P2_1/m", "property": "lattice thermal conductivity", "of": {"temperature_K": 300}, "method": {"name": "the phonons' Boltzmann equation with three-phonon, four-phonon and isotope scattering, and wave-like tunnelling between branches, on forces from r²SCAN", "program": "The DFT code, phono3py 4.13 and FourPhonon 1.3, with our own scripts for the force constants", "known_error": "In our test of r²SCAN near 300 K on 44 crystals that are bonded in three dimensions, it lay typically 13% above single crystals' measured values and 50% above polycrystals', and one in ten was off by a factor of 2."}, "notes": ["The crystal is taken as perfectly ordered, and any mixing of its elements on one kind of site, as in a solid solution, would usually lower the conductivity, and greatly if their masses differ widely.", "The conductivity is a mean over directions, for the perfect lattice as it is at 0 K, whether or not that survives to this temperature.", "The force constants were fitted to the forces in 100 randomly displaced supercells, with Born charges found by perturbation theory with r²SCAN.", "The strongest bonds set the cubic forces' share, which says little of a loosely held atom.", "The carriers' medians are weighted by the heat that each mode carries, and that of the free path needn't be the product of the other two. These medians follow whichever modes still carry the heat, so more scattering can raise them.", "The carriers' speed along a direction is only its part that way, and the figures that name no direction are of the mean.", "Branches are counted from the lowest at each wavevector.", "The phonons' mesh has 567 wavevectors, and a listed mode's share of the heat is that of all its equivalent wavevectors together. The modes nearest Γ also stand for the longer waves that the mesh misses, so their shares, and those of the lowest frequencies, depend on the mesh. The four-phonon rates are sampled at random, so the lifetime and share of a mode that is scattered mostly that way can be far off.", "Tunnelling between branches is in the conductivity, and is left out of the shares of the heat and of the medians.", "An element's sites are numbered in the order in which the structure lists them.", "Wavevectors q are in the reciprocal axes of the conventional cell.", "The vibrations are calculated without spin–orbit coupling, which can shift them with such heavy atoms.", "The remaining notes are on the crystal's structure and ground state.", "With spin–orbit coupling a gap in r²SCAN is usually too narrow, so it needn't be nearer the real one than the gap without."], "caution": "The crystal's structure or ground state is in some doubt; see the notes after the results.", "values": {"conductivity_W_per_m_K": 2.4, "conductivity_by_axis_W_per_m_K": {"a": 1.2, "b": 3.6, "c": 2.4}, "principal_conductivities_W_per_m_K": [1.2, 2.5, 3.6], "isotopically_pure_conductivity_W_per_m_K": 2.5, "conductivity_in_100_nm_grains_W_per_m_K": 1.9, "conductivity_by_axis_within_one_100_nm_grain_W_per_m_K": {"a": 0.99, "b": 3.0, "c": 1.7}, "frequency_below_which_heat_is_carried_in_100_nm_grains_cm-1": {"50%": 50, "90%": 238}, "percent_of_heat_by_the_lowest_three_branches_in_100_nm_grains": 56, "lattice_thermal_diffusivity_mm2_per_s": 1.2, "isochoric_heat_capacity_MJ_per_m3_K": 2.01, "heat_carriers": {"median_free_path_nm": 15, "median_speed_km_per_s": 1.9, "median_lifetime_ps": 8.0, "percent_of_heat_capacity_that_carries_half_the_heat": 1.6}, "heat_carriers_along_the_best_direction": {"median_speed_km_per_s": 1.7, "median_lifetime_ps": 6.6, "percent_of_heat_capacity_that_carries_half_the_heat": 1.4}, "heat_carriers_along_the_worst_direction": {"median_speed_km_per_s": 1.0, "median_lifetime_ps": 7.2, "percent_of_heat_capacity_that_carries_half_the_heat": 1.1}, "frequency_below_which_heat_is_carried_cm-1": {"50%": 40, "90%": 206}, "percent_of_heat_by_frequency_cm-1": {"0 to 50": 60, "50 to 100": 21, "100 to 150": 5, "150 to 200": 3, "200 to 250": 3, "250 to 300": 3, "over 300": 4}, "percent_of_heat_by_branch": {"1": 23, "2": 20, "3": 22, "4": 4, "5": 4, "6": 4, "7 to 42": 23}, "modes_that_carry_the_most_heat": [{"branch": 3, "at": "q = (0, 1/9, 0)", "equivalent_wavevectors": 2, "frequency_cm-1": 32, "speed_km_per_s": 4.4, "lifetime_ps": 30, "percent_of_heat": 3.5}, {"branch": 3, "at": "q = (1/9, 1/9, −1/7)", "equivalent_wavevectors": 4, "frequency_cm-1": 40, "speed_km_per_s": 4.0, "lifetime_ps": 17, "percent_of_heat": 2.6}, {"branch": 1, "at": "q = (1/9, 0, −1/7)", "equivalent_wavevectors": 2, "frequency_cm-1": 10, "speed_km_per_s": 2.1, "lifetime_ps": 100, "percent_of_heat": 2.6}, {"branch": 3, "at": "q = (1/9, 0, 0)", "equivalent_wavevectors": 2, "frequency_cm-1": 16, "speed_km_per_s": 3.3, "lifetime_ps": 34, "percent_of_heat": 2.1}, {"branch": 3, "at": "q = (1/9, 1/9, 0)", "equivalent_wavevectors": 4, "frequency_cm-1": 36, "speed_km_per_s": 3.6, "lifetime_ps": 13, "percent_of_heat": 1.7}, {"branch": 1, "at": "q = (0, 0, 1/7)", "equivalent_wavevectors": 2, "frequency_cm-1": 13, "speed_km_per_s": 1.9, "lifetime_ps": 78, "percent_of_heat": 1.6}, {"branch": 3, "at": "q = (0, 0, 1/7)", "equivalent_wavevectors": 2, "frequency_cm-1": 26, "speed_km_per_s": 3.6, "lifetime_ps": 22, "percent_of_heat": 1.6}, {"branch": 3, "at": "q = (0, 1/9, 1/7)", "equivalent_wavevectors": 4, "frequency_cm-1": 40, "speed_km_per_s": 3.6, "lifetime_ps": 12, "percent_of_heat": 1.6}], "heat_capacity_weighted_anharmonic_linewidth_percent_of_frequency": 2.6, "cubic_forces_at_classical_thermal_displacements_percent_of_harmonic": 14, "four_phonon_percent_of_heat_carrying_phonons_scattering": 19, "tunnelling_percent_of_conductivity": 9}, "structure": {"cell": {"a": 5.831, "b": 5.291, "c": 7.359, "beta": 112.97}, "sites": [["Ba", "2e", 0.2058, 0.25, 0.4595], ["Bi", "2e", 0.2712, 0.25, 1.0064], ["B", "2e", 0.7541, 0.25, 0.7962], ["O", "2e", 0.9109, 0.25, 0.0194], ["O", "2e", 0.921, 0.25, 0.6873], ["O", "4f", 0.4053, 0.522, 0.2509]], "relaxed_in": "r²SCAN", "starting_structure": "a calculated one from the Alexandria database"}, "ground_state": {"method": "r²SCAN", "program": "dft", "energy_above_hull_meV_per_atom": 79, "magnetic_order": "none"}, "notes_on_the_results": {"notes": ["The direction of the lowest principal value lies 2° from a.", "The conductivity would be 31% higher without four-phonon scattering, and 2% lower in the relaxation-time approximation.", "Our own correction for the longest sound waves, which phono3py's mesh samples poorly, gives 12% of the conductivity.", "The grains' walls are taken to scatter every phonon. The conductivity in grains includes 0.22 W/(m K) of tunnelling, which was calculated again with the walls' scattering added to the modes' widths. The values by axis within one grain include tunnelling.", "Tunnelling isn't calculated again for the mean values without four-phonon scattering and with one isotope of each element, but is held at 0.22 W/(m K).", "By the fitted force constants, the lowest optical mode at Γ is 54 cm⁻¹, moving the atoms mostly along b, with 43% of its kinetic energy on Bi, 32% on Ba and 25% on O (19% on O1); and the lowest mode of the waves that double the cell, at q = (1/2, 0, 1/2), is 26 cm⁻¹, with 47% of its kinetic energy on Bi, 35% on Ba and 15% on O. Under 40 cm⁻¹ the fit can be off by tens of cm⁻¹, and can hide a weak instability. A mode can be low because its atoms are heavy, so these shares needn't show which atom is held most loosely.", "A separate calculation of its harmonic spectrum, by frozen waves, found no imaginary mode at its own wavevectors.", "The remaining notes are on the crystal's structure and ground state.", "The crystal lies 79 meV per atom above another structure of this formula, one from the Materials Project in space group Pnma.", "Without spin–orbit coupling, a wide gap in r²SCAN of an oxide of Bi is typically within about 10% of the measured edge of absorption."]}, "run_times": {"this_property": ["Drawing of randomly displaced supercells: 1 s on 4 vCPUs (AMD EPYC).", "r²SCAN single point, 64 runs: from 6 s (42 atoms, 12 k-points) to 25 s (70 atoms, 9 k-points) on 16 vCPUs, summing to 14 min.", "r²SCAN single point, 40 runs: from 26 s (56 atoms, 4 k-points) to 37 s (42 atoms, 9 k-points) on 4 vCPUs (Intel Xeon), summing to 20 min.", "r²SCAN DFPT permittivity and Born charges with their ground state (14 atoms, 48 k-points, further k-points of its own for the field's response): 19 s on 16 vCPUs (Intel Xeon).", "phono3py and FourPhonon, phonon Boltzmann transport with three-phonon scattering and randomly sampled four-phonon processes, after a fit of force constants to given forces (14 atoms, 567 three-phonon q-points): 5.2 min on 16 vCPUs (AMD EPYC).", "Together these used 6.6 vCPU-hours."]}}